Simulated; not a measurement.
{"formula": "Sr2Cu(SeO3)2Cl2", "space_group": "P2_1/c", "property": "effective masses", "method": {"name": "r²SCAN without spin–orbit coupling or phonons, as the bare bands' conductivity masses, averaged over each edge's carriers at 300 K", "program": "The DFT code and BoltzTraP2 26.3.1", "known_error": "We have no test on magnets or on bands as narrow as its electrons' and holes', whose masses depend strongly on the functional, and whose real carriers often hop as small polarons."}, "notes": ["A carrier's mass is the harmonic mean over directions.", "The distance to the next band is the least at one k-point, among the states within 0.1 eV of the edge.", "The masses are averaged over magnetic domains.", "The moments are held in their order, which a real crystal may have lost at 300 K. Another order, even of nearly the same energy, can halve or double a heavy mass.", "Values are capped at 50 mₑ. A heavier mass is only rough, and the interpolation's noise can make it far too light.", "The remaining notes are on the crystal's structure and ground state.", "r²SCAN binds monovalent Cu in oxides too weakly against divalent Cu and the metal, by about 0.1 eV for each Cu atom in our test against measurement. So it makes Cu₂O unstable against CuO and Cu, though the real one is stable. r²SCAN binds monovalent Cu in halides too weakly against divalent Cu and the metal, by 0.3 to 0.5 eV for each Cu atom in our tests against measurement. So it makes the real CuCl, CuBr and CuI unstable, and halides with less Cu too stable.", "r²SCAN can choose the wrong magnetic order, or give one to a crystal that really has none."], "caution": "Some of these results are doubtful; see the notes after them.", "values": {"electron_mass_mₑ": 18, "electron_masses_by_direction_mₑ": {"along a": 6.7, "normal to the ab plane": "over 50", "along b": "over 50"}, "electron_density_of_states_mass_mₑ": 15, "effective_density_of_conduction_states_at_300_K_per_cm3": 1.4e+21, "distance_to_the_next_conduction_band_of_its_spin_eV": 0.0, "hole_mass_mₑ": 14, "hole_masses_by_direction_mₑ": {"along b": 8.4, "at 7° from a": 14, "at 7° from the normal to the ab plane": 31}, "hole_density_of_states_mass_mₑ": 7.5, "effective_density_of_valence_states_at_300_K_per_cm3": 5.2e+20, "distance_to_the_next_valence_band_of_its_spin_eV": 0.0}, "structure": {"cell": {"a": 5.236, "b": 6.554, "c": 13.296, "beta": 111.76}, "sites": [["Sr", "4e", 0.2867, 0.2217, 0.7691], ["Cu", "2a", 0, 0, 0], ["Se", "4e", 0.4223, 0.7508, 0.928], ["Cl", "4e", 0.0807, 0.6423, 0.1158], ["O", "4e", 0.1224, 0.6081, 0.3858], ["O", "4e", 0.3665, 0.5965, 0.8223], ["O", "4e", 0.3771, 0.0659, 0.1024]], "relaxed_in": "r²SCAN", "starting_structure": "a calculated one from the Materials Project"}, "ground_state": {"method": "r²SCAN", "program": "dft", "energy_above_hull_meV_per_atom": 4, "magnetic_order": "antiferromagnetic"}, "notes_on_the_results": {"notes": ["Electrons: 6.66 mₑ along a, 76 normal to the ab plane and 260 along b, with a harmonic mean of 18.0. Their density-of-states mass, with all bands and valleys, is 14.7 mₑ. At the edge's own wavevector, the next band of its spin lies 0.03 eV higher. Among the states within 0.1 eV of the edge, that vertical distance falls to zero.", "The gap of these bands, 1.50 eV, is well under HSE06's, 3.69, but HSE06 can overstate the gaps of such compounds, so either may be the nearer.", "The magnetic cell is twice as large as the crystal's primitive cell. That folds the bands, so the next band can be the same one, brought from another wavevector.", "The remaining notes are on the crystal's structure and ground state.", "Without a U, the gap in r²SCAN of a compound with moments on an open d shell can be several times too narrow."]}, "run_times": {"this_property": ["r²SCAN single point with band energies, 7 runs (52 atoms, 48 k-points, spin-polarised): from 87 s (bands at 1 k-point) to 6.8 min (bands at 210 k-points) on 16 vCPUs (AMD EPYC), summing to 31 min.", "BoltzTraP2, band interpolation and Boltzmann transport (52 atoms, 20 bands, 207 irreducible k-points): 4 s on 4 vCPUs (AMD EPYC).", "Together these used 8.3 vCPU-hours."]}}